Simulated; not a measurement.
{"formula": "BaMgSiO4", "space_group": "P6_3", "property": "piezoelectric response", "method": {"name": "r²SCAN, from the Berry phases and stresses of strained cells, the Born charges and the vibrations at Γ, at 0 K", "program": "dft", "known_error": "In our tests of r²SCAN on three crystals like wurtzite, d₃₃ was 2 to 20% from the measured one, and a soft crystal's coefficients, or those whose electrons' and atoms' parts largely cancel, can be much further off."}, "notes": ["The coefficients are the independent ones of one domain, in Voigt's notation, with x along a and y in the plane of a and b. e is for a held strain, and d for a free crystal. Both change sign in the inverted crystal.", "The remaining notes are on the crystal's structure and ground state.", "The gap in r²SCAN is typically 20 to 30% too narrow, by our tests."], "caution": "Some of these results are doubtful; see the notes after them.", "values": {"largest_longitudinal_e_C_per_m2": null, "largest_longitudinal_d_pC_per_N": null, "largest_shear_d_pC_per_N": null, "size_of_hydrostatic_d_pC_per_N": null, "largest_longitudinal_g_mV_m_per_N": null, "largest_thickness_coupling_k2_percent": null, "largest_shear_thickness_coupling_k2_percent": null, "largest_clamped_film_e31f_C_per_m2": null, "largest_harvesting_figure_GPa": null, "e_C_per_m2": null, "d_pC_per_N": null}, "structure": {"cell": {"a": 9.128, "c": 8.757}, "sites": [["Ba", "2a", 0, 0, 0], ["Ba", "2b", "1/3", "2/3", 0.0172], ["Ba", "2b", "1/3", "2/3", 0.5247], ["Mg", "6c", 0.0124, 0.3317, 0.2132], ["Si", "6c", 0.0116, 0.3398, 0.8179], ["O", "6c", 0.0619, 0.3498, 0.9982], ["O", "6c", 0.0908, 0.236, 0.7326], ["O", "6c", 0.0939, 0.5343, 0.7568], ["O", "6c", 0.194, 0.7632, 0.3005]], "relaxed_in": "r²SCAN", "starting_structure": "a calculated one from the Materials Project"}, "ground_state": {"method": "r²SCAN", "program": "dft", "energy_above_hull_meV_per_atom": 22, "magnetic_order": "none"}, "notes_on_the_results": {"notes": ["The numbers that follow are only as calculated, and are too unsure to count as results. A small error in the forces would change the coefficients e by more than a quarter, mostly through the vibration at 29 cm⁻¹. That vibration's kinetic energy is 53% O and 39% Ba.", "Piezoelectric stress coefficients, with x along a and y in the plane of a and b: e₁₄ = 0.60, e₁₅ = −0.40, e₃₁ = −0.06 and e₃₃ = −0.73 C/m². Strain coefficients, for a free crystal, as calculated but too unsure to count: d₁₄ = 16.1, d₁₅ = −10.6, d₃₁ = 1.5 and d₃₃ = −7.2 pC/N.", "Elastic constants, with the atoms free and no field: C₁₁ = 128, C₁₂ = 65.6, C₁₃ = 49.2, C₃₃ = 123 and C₄₄ = 37.5 GPa.", "The longitudinal e is largest in size along c, at −0.73 C/m². Of that, −0.11 comes from the electrons with the atoms held, and −0.62 from the atoms' shifts, to which the vibration at 113 cm⁻¹ (57% O and 28% Ba, by kinetic energy) gives −0.41.", "A plate's most nearly longitudinal thickness vibration has a coupling k² of up to 4.3%, with the plate's normal along c. Along it, the stiffness against stretching is 123 GPa. A shear thickness vibration's k² is too unsure to count as a result, since a small error in the forces would change it by more than a quarter.", "A clamped film's transverse coefficient e₃₁,f is too unsure to count as a result, since a small error in the forces would change it by more than a quarter.", "The strain coefficients d are too unsure to count one by one, since together they would change by more than a quarter with C₁₁, C₂₂, … C₆₆ each 1 GPa stiffer and the vibrations stiffer by their likely error. Most of that change comes from the vibrations, the lowest of which is at 29 cm⁻¹. So stiffened, the largest shear coefficient would be 7.0 pC/N. The largest longitudinal d is less sensitive, and is 7.2 pC/N in size, with the field along c. A plate's largest voltage coefficient g is less sensitive, and is 69.8 mV m/N in size, with the field along c. The hydrostatic coefficient, which is the polarisation that an equal pressure on all sides gives, is less sensitive, and is 4.1 pC/N in size. For a field along the polar axis, in whichever sense gives the larger result, the least of the three principal strain coefficients is −1.5 pC/N.", "Those oversensitive figures came out as follows: the shear k² 2.4%, e₃₁,f 0.64 C/m², e₃₁,f²/ε 2.4 GPa and the largest shear coefficient 16.1 pC/N."]}, "run_times": {"this_property": ["r²SCAN DFPT Γ-point phonons, permittivity and Born charges with their ground state (42 atoms, 3×3×3 k-mesh, further k-points of its own for the field's response): 3.3 min on 16 vCPUs (AMD EPYC).", "r²SCAN single point with Berry-phase polarisation, 3 runs (42 atoms, 3×3×3 k-mesh): 33 to 44 s each on 4 vCPUs (AMD EPYC), summing to 1.9 min.", "r²SCAN single point with Berry-phase polarisation, 2 runs (42 atoms, 3×3×3 k-mesh): 19 to 23 s each on 16 vCPUs (AMD EPYC).", "Together these used 72 vCPU-minutes."]}}